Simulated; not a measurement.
{"title": "Selective deposition: MoOCl₄ [tetrachlorooxomolybdenum] on a layer of the inhibitor hexyne [3-hexyne] on bare W(110)", "layer": {"each_molecule_binds_by": "hexyne → C₆H₉* + ½ H₂", "molecules_in_the_full_cell": 5, "molecules_per_nm2": 3.4, "note": "The layer is taken as given here, whether or not it would form and last at a process's temperature."}, "notation": "A star marks what is bound to the surface, and an inhibitor's group is written as its formula in square brackets.", "series": [{"series": "Selective deposition: MoOCl₄ [tetrachlorooxomolybdenum] on a layer of hexyne [3-hexyne] on each surface", "what_changes": "the surface"}, {"series": "Selective deposition: each precursor on a layer of hexyne [3-hexyne] on bare W(110)", "what_changes": "the precursor"}, {"series": "Selective deposition: MoOCl₄ [tetrachlorooxomolybdenum] on a layer of each inhibitor on bare W(110)", "what_changes": "the inhibitor"}], "method": {"slab": "The slab was cut from the bulk crystal, with 4 atomic layers. The lowest 2 are held at the bulk's places. Its pattern was then repeated in a wider cell. Learned potentials proposed the layer's packing. For this record DFT relaxed all but the 42 held atoms of the slab's 159 (W₈₄C₃₀H₄₅), in a periodic cell of 12.94 by 12.94 Å at 118° (1.48 nm²) that is 27.5 Å high. Those atoms and that height are the full layer's.", "dft": "Plane-wave PAW DFT, with a cutoff of 540 eV (around which the plane waves fade out), a 2×2 mesh of k-points shifted from Γ by 0.5 and 0.5 of a step, Gaussian smearing of 0.2 eV and a dipole correction. Each gas is one molecule in a box, at the same cutoff. Structures were converged on r²SCAN+rVV10's own forces, to 0.05 eV/Å, or at worst 0.1, unless a doubt says otherwise, by our optimiser, in which a learned potential only chooses the next point. Each energy is then a single point with a search for lower electronic states, magnetic ones included. The values in optB88-vdW and rev-vdW-DF2 are such single points on r²SCAN+rVV10's structures, and not those methods' own minima or saddles.", "search": "The structures were proposed by the potential PET-MAD (PET-MAD-S 1.6, learned from r²SCAN without spin), with D3(BJ) added. For binding, the whole precursor was dropped on the layer from up to 32 starts, and the lowest were briefly annealed with the layer. A reaction's own start counts as bound too, unless the potential's way in to it has a hump that would hinder it. A lower start behind such a hump is noted, or listed as a reaction if it binds by over 1.8 eV. Each search's energies count from the lowest, in DFT, of a few forms of the layer alone, among them any lower one that it had itself made. These reactions were searched, unless a note says otherwise: the sort that is fastest on the clean face and up to two others, at the roomiest places that the layer leaves, and the likeliest of a few sorts of attack on the inhibitor. For each, the precursor was lowered into the layer from up to 32 starts, held with its bonds half made, and annealed. The lowest structures were climbed to saddles, or scanned along those bonds. Where the top was low, the precursor was also drawn back out by stages, to look for a higher point on its way in. DFT then converged the best path's top and its products, but didn't follow the path between them. A saddle has a negative curvature in DFT along the reacting bonds, and may have soft unstable motions besides. Where none was reached, the top is a structure that springs held, without the springs' energy, which can lie above or below the true saddle. Where the way in has a top too, the values are for the one whose free energy at 500 K is estimated to be higher, and each rate takes whichever is higher by its own method and temperature. A second learned potential also annealed some of the best structures, and its structure is used where DFT found that clearly lower. A lower pose or path, or another reaction altogether, may exist.", "states": "All of these are r²SCAN+rVV10's, unless a key names another method. An atom's number is its place in the cell, and a bonded neighbour is any atom within about 1.3 times the sum of the covalent radii, which at a saddle can be a mere contact. Energies count from the surface before the step, with any arriving gas far away. Atoms' moments are Hirshfeld's. The dipole is the whole cell's, and is positive where its positive end is on top. The room above a site is the mean distance to the inhibitors' nearest heavy atom from points 1.5, 3 and 4.5 Å above it, each counted up to 6 Å. Positions are those of the precursor and the atoms that hold it, with the vacuum along +z.", "rates": "Rates are by transition-state theory, from each named method's energies on r²SCAN+rVV10's structures, with a value for each temperature. The spread is the range of the methods' logarithms. rev-vdW-DF2 and optB88-vdW are close kin, so their agreement shows little. Gases are ideal, with their translation, rigid rotation, symmetry number and spin. Vibrations from the clean face are r²SCAN+rVV10's harmonic ones for the same sort of state without the inhibitor, so they leave out any entropy that crowding takes. Estimated vibrations come from a rule of ours, which turns a gas's rigid motions into soft vibrations and is fitted to calculated ones, so their prefactors are only typical ones. On 919 calculated states, most of them outside that fit, it misses the free energy's thermal part by 12% on average (about 13-fold in a rate at 280 °C), and by far more with bulky ligands, so it's shifted to match a like calculated state where there is one. Every site is taken to cover 0.2 nm², to match the calculated one, to ignore its neighbours and to trap each molecule that strikes it while it's empty. Desorption follows from that by detailed balance. “At once” marks a constant over kT/h, about 10¹³ s⁻¹, where this theory fails and no spread is given. A reaction's rate is how fast an unreacted site is converted for good, if that were its only reaction. A product can fall back until its by-product leaves, or until a further step uses it up, which is assumed to take a second. Only the time that a site spends unreacted is counted, so a rate can exceed that step's. A reaction with no barrier, whose product lies below the bound molecule, is taken straight from the gas, with no wait as that molecule, so its rate is an upper limit. The rate includes the wait for a molecule, so it can't exceed the collisions, and methods that all reach that limit may still differ on the barrier. Tunnelling, other conformers and a weakly bound molecule's free gliding are left out, so the spread isn't the whole error. These are single steps on an ideal face, and not rates of growth."}, "known_errors": ["This method's transition states missed our check against measurements: r²SCAN+rVV10 put 18 of 19, mostly of small molecules on silicon and metals, lower against the gas than experiments do, and was off by 0.38 eV on average (76% of their mean size, or 3.7 decades in a rate at 250 °C), and rev-vdW-DF2 by 0.30 eV (59%). A second check judged r²SCAN+rVV10's mean errors by pass marks that we fixed beforehand. Its measurements are mostly of small molecules, and its desorptions mostly of weakly bound ones, near 200 K. The 55 free-energy barriers to desorption from metals were 22% off, mostly too high, which passes, but is no better than guessing one value for all (rev-vdW-DF2 was 30% off, mostly too low, and misses). Without Au and Ag r²SCAN+rVV10's error is 32%, which would miss. The 31 on bare oxides and graphite were 18% off, which passes (rev-vdW-DF2 was 29% off, and misses). The 20 prefactors of desorption were 1.5 decades off, mostly too high, which only just passes, but is no better than guessing one value for all. The 16 free-energy barriers to a first reaction on metals were 26% off, mostly too low, which misses (rev-vdW-DF2 was 26% off, mostly too low, and misses). The 14 free-energy barriers to a layer's decomposition on metals were 51% off, mostly too high, which misses, and is no better than guessing one value for all (rev-vdW-DF2 was 50% off, and misses). The worst was four times too high, in a perfect layer that left its fragments no free site, and 3 more layers gave no value. The 10 chances that a precursor reacts at a collision were 4.2 decades off, too high in 8, which misses, and is no better than guessing one value for all (rev-vdW-DF2 was 4.0 decades off, too high in 8, and misses). About half of those references are our estimates from the dose that saturates a face, whereas the calculation is for its best site. The 12 chances that H₂ or CH₄ reacts at a collision with a metal were 1.6 decades off, too high in 12, which passes (rev-vdW-DF2 was 1.0 decades off, too high in 10, and passes). The 43 full layers' densities were 27% off, which misses. On metals the outcome was right for 42 of 43 molecules that react on heating, and 18 of 27 that leave whole, which misses. Another 5 of its slowest cases hadn't ended. No rate was checked for a precursor of Mo, Ru or Hf, on a native oxide, or for any precursor on a layer.", "The layer is one packing in a small periodic cell, on an ideal slab, and a missing molecule repeats in every cell. A real layer has a range of gaps, and boundaries and dirt, and can spread aside to make room. A co-reactant can also change it, as by hydrolysing a silane's remaining ligands. So these numbers don't say whether a real film grows. No barrier in a layer has been checked against a measurement.", "Forty cases on layers were searched again, from another seed and with twice the effort. In r²SCAN+rVV10, 76 bound states moved by 0.06 eV on average (5% of the binding), and three were lower by 0.2 to 0.9 eV. 126 reactions' tops moved by 0.15 eV (13% of their mean distance from the gas's level): 12 were lower by 0.2 to 1.3 eV, and 14 higher by 0.2 to 1.0. So the fastest rate at 250 °C moved over a hundredfold on 17 of 75 faces. Both searches share their potentials and their rules for sites, and can miss the same path.", "Outside the rates, energies are electronic ones, extrapolated to no smearing, with no zero-point, thermal or entropy terms and no spin–orbit coupling. They hold for this slab and coverage, and the slab's size wasn't varied for this case.", "These are calculated steps on ideal slabs, and no forecast of whether or where a film grows, even where the methods agree. A rule that we built on such steps called 22 of 50 published cases of selective deposition rightly (44%), where always saying “no selectivity” gets 25."], "on_the_full_layer": {"the_layer_alone": {"room_above_the_roomiest_site_Å": 2.6, "work_function_eV": 3.53, "dipole_e_Å": 1.24}, "binding": {"doubts": ["Some of these results are doubtful; see the notes after them."], "value": {"quantity": "adsorption energy of the whole precursor, which is negative where it binds", "eV": {"r²SCAN+rVV10": -1.75, "optB88-vdW": -1.65, "rev-vdW-DF2": -1.41}, "agreement": "The slab's 3 methods with dispersion agree on the sign, and span 0.34 eV, or 19% of r²SCAN+rVV10's value."}, "held_by": "the charge that it has traded with the surface, with no bond or hydrogen bond, going by distances", "shortest_distances_Å": {"its Cl to an inhibitor's H": 2.59}, "height_of_its_Mo_above_the_undisturbed_layer's_highest_heavy_atom_Å": 2.6, "bader_charge_of_the_bound_molecule_e": -0.8, "notes_on_the_results": {"doubts": ["The bound precursor is partly or wholly an ion, with no bond to the face or the layer. Such ions repel, so this binding holds only for about one to a cell, and doesn't show that they would fill the sites. No hybrid checked that transfer of charge, which semilocal functionals tend to overstate."]}}, "reactions": [{"sort": "scission of its Mo–Cl bond", "equation": "MoOCl₄ → MoOCl₃* + Cl*", "outcome": "DFT converged a saddle, which in the learned potential leads from the whole precursor to the products. On the way in between the inhibitors, the potential found no hump that lay above both its own top of the reaction and a level 1.1 eV under the gas.", "doubts": ["Some of these results are doubtful; see the notes after them."], "values": [{"quantity": "energy of the saddle, from the layer and the gas apart", "eV": {"r²SCAN+rVV10": -0.52, "optB88-vdW": -0.37, "rev-vdW-DF2": -0.12}, "agreement": "The slab's 3 methods with dispersion agree on the sign, and span 0.40 eV, or 77% of r²SCAN+rVV10's value."}, {"quantity": "barrier, from the bound precursor to the saddle", "eV": {"r²SCAN+rVV10": 1.22, "optB88-vdW": 1.28, "rev-vdW-DF2": 1.3}, "agreement": "The slab's 3 methods with dispersion span 0.08 eV, or 7% of r²SCAN+rVV10's value."}, {"quantity": "reaction energy with all the products on the surface, from the layer and the gas apart", "eV": {"r²SCAN+rVV10": -1.57, "optB88-vdW": -1.4, "rev-vdW-DF2": -1.21}, "agreement": "The slab's 3 methods with dispersion agree on the sign, and span 0.36 eV, or 23% of r²SCAN+rVV10's value."}], "states": [{"state": "the reaction's top", "energy_eV": -0.52, "lengths_Å": {"Mo160–Cl163": 2.71, "Cl163–W64": 3.45}, "height_of_its_Mo_above_the_undisturbed_layer's_highest_heavy_atom_Å": 1.5, "bonded_neighbours_Å": {"W64": "C147 2.29, C148 2.45, 10 W at 2.72 to 3.20", "Mo160": "O161 1.66, Cl165 2.29, Cl164 2.30, Cl162 2.32, Cl163 2.71", "Cl163": "Mo160 2.71"}, "bader_charges_e": {"W64": 0.33, "Mo160": 2.17, "Cl163": -0.66}, "moments_muB": {"cell": 1.0, "W64": 0.0, "Mo160": 0.82, "Cl163": 0.02}, "work_function_eV": 4.94, "dipole_e_Å": 0.09}, {"state": "the products on the surface", "energy_eV": -1.57, "lengths_Å": {"Mo160–Cl163": 4.87, "Cl163–W64": 2.47}, "height_of_its_Mo_above_the_undisturbed_layer's_highest_heavy_atom_Å": 2.3, "bonded_neighbours_Å": {"W64": "C147 2.34, C148 2.36, Cl163 2.47, 10 W at 2.72 to 3.19", "Mo160": "O161 1.68, Cl164 2.28, Cl165 2.30, Cl162 2.31", "Cl163": "W84 2.42, W64 2.47, W68 2.71"}, "bader_charges_e": {"W64": 0.46, "Mo160": 2.03, "Cl163": -0.61}, "moments_muB": {"cell": 1.55, "W64": 0.0, "Mo160": 1.22, "Cl163": 0.0}, "work_function_eV": 4.8, "dipole_e_Å": 0.2}], "positions_Å": {"the reaction's top": "W64 2.32 3.82 12.73; Mo160 1.70 1.59 18.26; O161 2.74 0.30 18.23; Cl162 -0.53 1.20 17.81; Cl163 2.15 1.95 15.62; Cl164 1.17 1.52 20.50; Cl165 2.62 3.66 18.60"}, "notes_on_the_results": {"doubts": ["Its product has a MoOCl₃ with no bond to the face or the layer. Whether that would stay wasn't calculated.", "The single point of the reaction's top lies 0.32 eV below the run that made its structure, so the two are probably in different electronic states."]}}], "not_searched": ["No attack on the inhibitor was searched, since none of the usual sorts suits it and this precursor.", "The clean face's reaction MoOCl₄ → MoCl₂* + O* + Cl* + Cl*, in which further bonds part too wasn't searched here."], "note_on_the_rates": "They have each molecule wait as the bound ion, whose coverage isn't known. For the gas meeting an empty site, which is an upper limit, the fastest has a log10 rate of 0.1 per site per second at 250 °C in r²SCAN+rVV10.", "rates": {"celsius": [250, 400, 550], "gas_pressure_Pa": 10, "log10_collisions_with_a_site_per_second": [4.2, 4.1, 4.1], "the_whole_molecule": {"vibrations": "estimated", "entropy_of_adsorption_J_per_mol_K_at_400_C_and_1_bar": -166, "desorption": {"log10_prefactor_per_second_at_400_C": 16.6, "arrhenius_activation_energy_eV_at_400_C": {"r²SCAN+rVV10": 1.6, "rev-vdW-DF2": 1.27, "optB88-vdW": 1.5}, "log10_rate_constant_per_second": {"r²SCAN+rVV10": [1.1, 4.6, 6.8], "rev-vdW-DF2": [4.3, 7.1, 8.8], "optB88-vdW": [2.1, 5.3, 7.4], "spread": [3.2, 2.5, 2.0]}}, "log10_share_of_sites_taken_if_it_did_not_react": {"r²SCAN+rVV10": [0.0, -0.6, -2.7], "rev-vdW-DF2": [-0.4, -3.0, -4.7], "optB88-vdW": [0.0, -1.3, -3.3], "spread": [0.4, 2.4, 2.0]}}, "reactions": [{"equation": "MoOCl₄ → MoOCl₃* + Cl*", "note": "By r²SCAN+rVV10 at 250 °C its product mostly falls back, so its rate rests on the assumed further step, and would be higher if that is quicker.", "vibrations": "from the clean face and estimated", "over_its_transition_state_from_the_bound_molecule": {"log10_prefactor_per_second_at_400_C": 11.8, "arrhenius_activation_energy_eV_at_400_C": {"r²SCAN+rVV10": 1.27, "rev-vdW-DF2": 1.34, "optB88-vdW": 1.32}, "log10_rate_constant_per_second": {"r²SCAN+rVV10": [-0.4, 2.3, 4.1], "rev-vdW-DF2": [-1.1, 1.8, 3.6], "optB88-vdW": [-0.9, 1.9, 3.7], "spread": [0.7, 0.5, 0.5]}}, "log10_reverse_rate_constant_per_second": {"r²SCAN+rVV10": [2.6, 4.9, 6.5], "rev-vdW-DF2": [2.2, 4.6, 6.2], "optB88-vdW": [2.7, 5.1, 6.6], "spread": [0.5, 0.5, 0.4]}, "log10_rate_of_first_reaching_its_product_per_site_per_second": {"r²SCAN+rVV10": [-0.4, 1.7, 1.4], "rev-vdW-DF2": [-1.5, -1.2, -1.1], "optB88-vdW": [-0.9, 0.7, 0.4], "spread": [1.1, 2.9, 2.5]}, "log10_rate_per_site_per_second": {"r²SCAN+rVV10": [-3.0, -3.2, -5.1], "rev-vdW-DF2": [-3.6, -5.8, -7.3], "optB88-vdW": [-3.7, -4.4, -6.1], "spread": [0.7, 2.6, 2.2]}}]}}, "on_the_layer_with_one_molecule_missing": {"the_layer_alone": {"room_above_the_roomiest_site_Å": 3.5, "work_function_eV": 3.66, "dipole_e_Å": 1.14}, "binding": {"value": {"quantity": "adsorption energy of the whole precursor, which is negative where it binds", "eV": {"r²SCAN+rVV10": -3.29, "optB88-vdW": -2.97, "rev-vdW-DF2": -2.8}, "agreement": "The slab's 3 methods with dispersion agree on the sign, and span 0.49 eV, or 15% of r²SCAN+rVV10's value."}, "held_by": "bonding of its Cl to the face's W", "shortest_distances_Å": {"its Cl to the face's W": 2.57}, "height_of_its_Mo_above_the_undisturbed_layer's_highest_heavy_atom_Å": -0.1, "bader_charge_of_the_bound_molecule_e": -1.09}, "reactions": [{"sort": "scission of its Mo–Cl bond", "equation": "MoOCl₄ → MoOCl₃* + Cl*"}, {"sort": "the reaction of a pose as DFT relaxed it", "equation": "MoOCl₄ → its products* (Mo–Cl parted)", "outcome": "A pose that the learned potential had reached from the gas, with springs keeping the precursor whole, reacted as DFT relaxed it. No barrier before that pose was searched for.", "values": [{"quantity": "reaction energy with all the products on the surface, from the layer and the gas apart", "eV": {"r²SCAN+rVV10": -5.68, "optB88-vdW": -4.88, "rev-vdW-DF2": -4.92}, "agreement": "The slab's 3 methods with dispersion agree on the sign, and span 0.80 eV, or 14% of r²SCAN+rVV10's value."}], "notes": ["In optB88-vdW the atoms' moments differ much from r²SCAN+rVV10's in the products on the surface.", "In rev-vdW-DF2 the atoms' moments differ much from r²SCAN+rVV10's in the products on the surface."], "states": [{"state": "the products on the surface", "energy_eV": -5.68, "height_of_its_Mo_above_the_undisturbed_layer's_highest_heavy_atom_Å": -2.1, "bonded_neighbours_Å": {"Mo145": "O146 2.14, Cl150 2.36, Cl148 2.40, Cl149 2.55, W83 2.53, W78 2.56, W66 3.18, W79 3.33"}, "bader_charges_e": {"Mo145": 1.11}, "moments_muB": {"cell": 0.89, "Mo145": 0.77}, "work_function_eV": 4.19, "dipole_e_Å": 0.7}]}], "not_searched": ["No further reaction was searched, since in the learned potential the precursor reacts freely with the face itself."], "rates": {"celsius": [250, 400, 550], "gas_pressure_Pa": 10, "log10_collisions_with_a_site_per_second": [4.2, 4.1, 4.1], "the_whole_molecule": {"vibrations": "estimated", "entropy_of_adsorption_J_per_mol_K_at_400_C_and_1_bar": -193, "desorption": {"log10_prefactor_per_second_at_400_C": 18.0, "arrhenius_activation_energy_eV_at_400_C": {"r²SCAN+rVV10": 3.16, "rev-vdW-DF2": 2.67, "optB88-vdW": 2.84}, "log10_rate_constant_per_second": {"r²SCAN+rVV10": [-12.5, -5.7, -1.4], "rev-vdW-DF2": [-7.8, -2.0, 1.6], "optB88-vdW": [-9.4, -3.3, 0.6], "spread": [4.7, 3.7, 3.0]}}, "log10_share_of_sites_taken_if_it_did_not_react": {"r²SCAN+rVV10": [0.0, 0.0, 0.0], "rev-vdW-DF2": [0.0, 0.0, 0.0], "optB88-vdW": [0.0, 0.0, 0.0], "spread": [0.0, 0.0, 0.0]}}, "reactions": [{"equation": "MoOCl₄ → MoOCl₃* + Cl*"}, {"equation": "MoOCl₄ → its products* (Mo–Cl parted)", "note": "No barrier was found on the path to its product, so its rate is an upper limit.", "vibrations": "estimated", "log10_chance_that_a_colliding_molecule_reacts_before_it_leaves": {"r²SCAN+rVV10": [0.0, 0.0, 0.0], "rev-vdW-DF2": [0.0, 0.0, 0.0], "optB88-vdW": [0.0, 0.0, 0.0], "spread": [0.0, 0.0, 0.0]}, "log10_rate_per_site_per_second_if_it_were_the_only_reaction": {"r²SCAN+rVV10": [4.2, 4.1, 4.1], "rev-vdW-DF2": [4.2, 4.1, 4.1], "optB88-vdW": [4.2, 4.1, 4.1], "spread": [0.0, 0.0, 0.0]}}]}}, "run_times": ["annealing of the layer with the learned potential PET-MAD and D3(BJ), 2 runs (144 to 159 atoms): 554 to 580 s each on 16 vCPUs (AMD EPYC).", "search for the precursor's poses on the layer with the learned potential PET-MAD and D3(BJ), 2 runs (150 to 165 atoms): 806 to 898 s each on 16 vCPUs (AMD EPYC).", "search for the precursor's reaction in the layer with the learned potential PET-MAD and D3(BJ), 2 runs (150 to 165 atoms): 2,389 to 2,445 s each on 16 vCPUs (AMD EPYC).", "r²SCAN+rVV10 relaxation of a molecule in the DFT code, with the learned potential PET-MAD choosing the steps (6 atoms): 19 s on 8 vCPUs (AMD EPYC).", "r²SCAN+rVV10 single point of a molecule in the DFT code, with a search for lower electronic states (6 atoms): 23 s on 8 vCPUs (AMD EPYC).", "r²SCAN+rVV10 relaxation, with the learned potential PET-MAD choosing the steps, 12 runs (144 to 165 atoms): 57 to 1,410 s each on 16 vCPUs (AMD EPYC, Intel Xeon).", "anneals by molecular dynamics, and relaxations with a learned potential, and not DFT, 5 runs (150 to 165 atoms): 121 to 197 s each on one shared H100.", "r²SCAN+rVV10 single point, with a search for lower electronic states, 9 runs (144 to 165 atoms): 982 to 3,138 s each on 16 vCPUs (AMD EPYC, Intel Xeon).", "r²SCAN+rVV10 relaxation, with the learned potential PET-MAD choosing the steps, 5 runs (150 to 165 atoms): 363 to 1,699 s each on 32 vCPUs (AMD EPYC, Intel Xeon).", "r²SCAN+rVV10 single point, with a search for lower electronic states, 7 runs (150 to 165 atoms): 296 to 1,749 s each on 32 vCPUs (AMD EPYC, Intel Xeon).", "r²SCAN+rVV10 search for a saddle in the DFT code, with the learned potential PET-MAD choosing the steps, 3 runs (150 to 165 atoms): 504 to 1,533 s each on 16 vCPUs (AMD EPYC).", "r²SCAN+rVV10 search for a saddle in the DFT code, with the learned potential PET-MAD choosing the steps, 2 runs (150 to 165 atoms): 1,808 to 1,820 s each on 32 vCPUs (Intel Xeon).", "rev-vdW-DF2 single point, with a search for lower electronic states, 2 runs (144 to 159 atoms): 952 to 1,326 s each on 16 vCPUs (Intel Xeon).", "optB88-vdW single point, with a search for lower electronic states, 2 runs (144 to 159 atoms): 922 to 991 s each on 16 vCPUs (Intel Xeon).", "rev-vdW-DF2 single point of a molecule in the DFT code, with a search for lower electronic states (6 atoms): 56 s on 8 vCPUs (Intel Xeon).", "optB88-vdW single point of a molecule in the DFT code, with a search for lower electronic states (6 atoms): 19 s on 8 vCPUs (AMD EPYC).", "rev-vdW-DF2 single point, with a search for lower electronic states, 7 runs (150 to 165 atoms): 213 to 2,214 s each on 32 vCPUs (AMD EPYC, Intel Xeon).", "optB88-vdW single point, with a search for lower electronic states, 7 runs (150 to 165 atoms): 233 to 654 s each on 32 vCPUs (AMD EPYC, Intel Xeon)."]}